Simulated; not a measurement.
{"formula": "LiCa2ScSe4", "space_group": "P2/m", "property": "effective masses", "method": {"name": "r²SCAN without spin–orbit coupling or phonons, as the bare bands' conductivity masses, averaged over each edge's carriers at 300 K", "program": "The DFT code and BoltzTraP2 26.3.1", "known_error": "In our tests against HSE06 with spin–orbit coupling, r²SCAN's mean masses were 8% off for the electrons of 12 semiconductors and 13% off for the holes of nine, which were mostly too light."}, "notes": ["A carrier's mass is the harmonic mean over directions.", "The distance to the next band is the least at one k-point, among the states within 0.1 eV of the edge.", "The remaining notes are on the crystal's structure and ground state.", "The gap in r²SCAN is typically 20 to 30% too narrow, by our tests."], "values": {"electron_mass_mₑ": 0.55, "electron_masses_by_direction_mₑ": {"along b": 0.34, "along [101]": 0.43, "along [10−1]": 6.5}, "electron_density_of_states_mass_mₑ": 0.9, "effective_density_of_conduction_states_at_300_K_per_cm3": 2.2e+19, "conduction_bottom_at": "Γ", "distance_to_the_next_conduction_band_eV": 1.14, "hole_mass_mₑ": 0.77, "hole_masses_by_direction_mₑ": {"along b": 0.57, "along a": 0.72, "normal to the ab plane": 1.4}, "hole_density_of_states_mass_mₑ": 1.1, "effective_density_of_valence_states_at_300_K_per_cm3": 2.7e+19, "valence_top_at": "Γ", "distance_to_the_next_valence_band_eV": 0.0}, "structure": {"cell": {"a": 6.939, "b": 4.046, "c": 6.975, "beta": 108.62}, "sites": [["Li", "1a", 0, 0, 0], ["Ca", "1e", 0.5, 0.5, 0], ["Ca", "1g", 0.5, 0, 0.5], ["Sc", "1f", 0, 0.5, 0.5], ["Se", "2m", 0.2281, 0, 0.7398], ["Se", "2n", 0.2327, 0.5, 0.2539]], "relaxed_in": "r²SCAN", "starting_structure": "a calculated one from the Alexandria database"}, "ground_state": {"method": "r²SCAN", "program": "dft", "energy_above_hull_meV_per_atom": 58, "magnetic_order": "none"}, "run_times": {"this_property": ["r²SCAN single point with band energies, 2 runs (8 atoms, 54 k-points): 25 s (bands at 49 k-points) and 26 s (bands at 78 k-points) on 4 vCPUs (Intel Xeon).", "r²SCAN single point with band energies, 4 runs (8 atoms, 54 k-points): from 4 s to 11 s (both of those: bands at 320 k-points) on 16 vCPUs, summing to 33 s.", "BoltzTraP2, band interpolation and Boltzmann transport (8 atoms, 5 bands, 591 irreducible k-points): 24 s on 4 vCPUs (Intel Xeon).", "Together these used 14 vCPU-minutes."]}}